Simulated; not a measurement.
{"formula": "Cu2ZnSiS4", "space_group": "Pmn2_1", "property": "effective masses", "method": {"name": "r²SCAN without spin–orbit coupling or phonons, as the bare bands' conductivity masses, averaged over each edge's carriers at 300 K", "program": "The DFT code and BoltzTraP2 26.3.1", "known_error": "In our tests against HSE06 with spin–orbit coupling, r²SCAN's mean masses were 8% off for the electrons of 12 semiconductors and 13% off for the holes of nine, which were mostly too light."}, "notes": ["A carrier's mass is the harmonic mean over directions.", "The distance to the next band is the least at one k-point, among the states within 0.1 eV of the edge.", "The remaining notes are on the crystal's structure and ground state.", "r²SCAN puts Cu's and Ag's filled d levels too high, so such a compound's gap is typically 0.6 to 1.1 eV too narrow, and can close."], "structure": {"cell": {"a": 7.311, "b": 6.411, "c": 6.116}, "sites": [["Cu", "4b", 0.248, 0.1718, 0], ["Zn", "2a", 0, 0.3482, 0.4907], ["Si", "2a", 0, 0.6703, 0.9897], ["S", "2a", 0, 0.3554, 0.8739], ["S", "2a", 0, 0.6803, 0.3405], ["S", "4b", 0.2371, 0.8341, 0.8712]], "relaxed_in": "r²SCAN", "starting_structure": "a measured one from the Crystallography Open Database"}, "values": {"electron_mass_mₑ": 0.28, "electron_masses_by_direction_mₑ": {"along a": 0.21, "along c": 0.3, "along b": 0.36}, "electron_density_of_states_mass_mₑ": 0.27, "effective_density_of_conduction_states_at_300_K_per_cm3": 3.6e+18, "conduction_bottom_at": "Γ", "distance_to_the_next_conduction_band_eV": 0.35, "hole_mass_mₑ": 1.1, "hole_masses_by_direction_mₑ": {"along a": 0.56, "along c": 2.0, "along b": 3.0}, "hole_density_of_states_mass_mₑ": 1.4, "effective_density_of_valence_states_at_300_K_per_cm3": 4.1e+19, "valence_top_at": "Γ", "distance_to_the_next_valence_band_eV": 0.11}, "ground_state": {"method": "r²SCAN", "program": "dft", "energy_above_hull_meV_per_atom": 0, "magnetic_order": "none"}, "run_times": {"this_property": ["r²SCAN single point with band energies, 6 runs (16 atoms, 36 k-points): from 16 s (bands at 45 k-points) to 91 s (bands at 320 k-points) on 16 vCPUs, summing to 4.9 min.", "BoltzTraP2, band interpolation and Boltzmann transport (16 atoms, 6 bands, 519 irreducible k-points): 19 s on 4 vCPUs (AMD EPYC).", "Together these used 79 vCPU-minutes."]}}